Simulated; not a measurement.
{"material": "amorphous Si₅₂B₃₄P₁₄ oxide", "family": "silicate glasses and oxynitrides", "design": {"base": "Si", "second": "P", "second_percent": 14, "third": "B", "third_percent": 34, "fourth": null, "fourth_percent": 0, "nitrogen": 0}, "nominal_atomic_percent": {"B": 11.72, "O": 65.52, "P": 4.83, "Si": 17.93}, "method": "One cell of this glass, which learned potentials quenched from the melt and DFT then relaxed. One cell's values scatter about the glass's. Springs kept the hot anions from pairing. So fast a quench leaves more disorder than a real glass has, and the composition may really crystallise or unmix. VASP then calculated the cells in r²SCAN+rVV10 at one k-point, without spin. A cell counts as relaxed if no force is over 0.15 eV/Å. A learned potential proposes how the ions follow a strain or a field, and directions in which it slides are pinned. That can leave one cell's modulus a fifth too high. The moduli are Voigt's averages, an upper bound. Neighbours are counted within 1.32 times the cation's usual distance to its three nearest anions, and their means are over the cations. The mean bond length averages each kind of bond's median. The formation energy is from the elements' crystals and molecules, whose runs had their own cutoff and k-meshes, with no correction. The electrons' responses are plain r²SCAN's. The spectrum is of independent electrons on a finer mesh, with the empty bands raised by HSE06's shift. Tauc's line is fitted where α is 30,000 to 200,000 per cm, and no gap is given where it ends well below the cells' lowest transitions. The index is at 633 nm, from ε∞ in a finite field, with that spectrum's dispersion.", "check_against_measurements": {"summary": "Against measurements on dense films and bulk glasses of oxides and oxynitrides, this method's mean error, and its root-mean-square error in a change, were: density 1% low and 5% (45 cases); Young's modulus 18% low and 21% (29 cases); index 1% high and 3% (34 cases); dielectric constant κ 3% low and 37% (76 cases); Tauc gap 13% low and 23% (31 cases, and 1 with no value). Over amorphous materials of all sorts, they were 1% high and 2% for 50 bond lengths, and 1% high and 13% for 53 coordination numbers. No formation energy or thermal conductivity was compared.", "properties": {"density": {"bar": "met", "least_change_taken_as_resolved": "12%"}, "Young's modulus": {"bar": "missed, with an error in a change of 21% (23% among films), against a bar of 11% and 64% for predicting no change", "least_change_taken_as_resolved": "26%"}, "refractive index": {"bar": "missed, with an error in a change of 4.1% among films, against a bar of 3.5% and 19% for predicting no change", "least_change_taken_as_resolved": "7%"}, "dielectric constant κ": {"bar": "missed, with an error in a change of 37% (45% among films), against a bar of 15% and 90% for predicting no change", "least_change_taken_as_resolved": "45%"}, "Tauc gap": {"bar": "missed, with an error in a change of 23%, against a bar of 9% and 39% for predicting no change", "least_change_taken_as_resolved": "26%"}, "mean bond length": {"bar": "missed, with an error in a change of 2.7% among films, against a bar of 2% and 22% for predicting no change", "least_change_taken_as_resolved": "4%"}, "mean coordination number": {"bar": "missed, with an error in a change of 13% (15% among films), against a bar of 10% and 69% for predicting no change", "least_change_taken_as_resolved": "17%"}}}, "atoms_in_the_cell": {"B": 12, "O": 64, "P": 4, "Si": 18}, "density_g_per_cm3": 2.168, "youngs_modulus_gpa": 45.567, "mean_coordination": 3.676, "mean_bond_length_angstrom": 1.54, "formation_energy_ev_per_atom": -2.728, "static_dielectric_constant": 3.867, "refractive_index": 1.473, "tauc_gap_ev": 7.871, "bulk_modulus_gpa": 24.419, "shear_modulus_gpa": 19.162, "electronic_dielectric_constant": 2.149, "hse06_gap_between_levels_at_gamma_ev": 6.773, "failures": [], "structure_from_the_learned_potential": {"cubic_cell_side_angstrom": 11.054, "positions_angstrom": {"B": [[7.513, 2.514, 6.914], [10.639, 9.761, 1.019], [10.102, 10.823, 5.914], [5.253, 3.634, 9.572], [9.948, 6.995, 9.708], [10.947, 7.928, 2.925], [8.388, 10.223, 1.698], [3.592, 2.876, 10.771], [8.555, 9.928, 4.238], [7.113, 8.135, 4.999], [3.618, 6.477, 2.355], [1.363, 2.788, 10.658]], "O": [[0.29, 4.486, 2.698], [3.73, 7.409, 8.154], [7.609, 1.103, 2.534], [4.43, 3.921, 10.652], [5.0, 0.159, 0.656], [6.934, 3.293, 1.34], [5.349, 10.578, 6.657], [4.674, 10.479, 9.142], [2.622, 10.682, 10.754], [9.36, 10.517, 7.017], [6.484, 3.079, 9.78], [9.614, 10.7, 4.652], [0.299, 9.728, 10.903], [2.401, 6.799, 10.269], [1.494, 3.529, 9.454], [5.545, 6.519, 9.875], [1.973, 8.91, 8.906], [4.833, 3.9, 8.315], [5.775, 7.974, 4.76], [10.339, 2.812, 8.705], [6.083, 8.449, 8.086], [0.332, 0.22, 6.062], [9.111, 5.655, 1.891], [7.259, 3.838, 7.167], [10.19, 7.8, 4.065], [9.565, 10.592, 1.083], [8.327, 1.808, 7.706], [6.962, 6.936, 1.039], [9.523, 5.204, 4.446], [9.542, 0.449, 9.473], [2.423, 2.874, 0.437], [7.95, 5.01, 10.682], [3.678, 7.541, 3.227], [6.385, 3.03, 3.623], [10.125, 6.674, 6.52], [10.955, 9.006, 2.117], [10.403, 7.835, 8.761], [5.775, 6.025, 7.238], [1.345, 5.676, 4.72], [4.474, 6.304, 1.325], [5.092, 3.805, 5.716], [4.6, 1.292, 4.832], [9.277, 7.297, 10.867], [7.894, 7.03, 5.122], [5.158, 8.657, 0.277], [8.326, 9.648, 2.936], [7.687, 9.376, 5.145], [6.907, 1.863, 5.876], [3.908, 1.778, 9.994], [0.303, 1.981, 10.92], [2.86, 0.354, 6.605], [10.238, 5.692, 9.292], [3.782, 9.771, 4.719], [8.836, 2.536, 10.876], [7.312, 10.057, 0.87], [2.661, 5.463, 2.515], [1.472, 6.741, 7.85], [7.21, 10.674, 8.575], [5.386, 9.569, 2.711], [0.374, 4.644, 7.391], [0.739, 6.912, 2.531], [1.288, 2.354, 7.254], [8.872, 3.227, 2.921], [1.108, 0.184, 8.677]], "P": [[1.288, 5.623, 3.265], [7.478, 2.555, 2.606], [0.601, 3.399, 8.168], [2.364, 7.391, 8.932]], "Si": [[5.743, 4.428, 7.072], [10.917, 6.361, 7.895], [5.751, 9.878, 1.181], [9.487, 6.7, 5.07], [9.714, 4.633, 2.973], [5.818, 10.041, 8.101], [10.004, 1.877, 10.023], [1.4, 0.696, 7.166], [1.423, 10.112, 9.839], [4.07, 0.219, 10.4], [8.344, 6.239, 0.6], [5.296, 7.078, 8.368], [5.495, 7.081, 0.35], [5.688, 2.472, 4.997], [4.649, 8.698, 3.849], [7.558, 3.483, 10.896], [8.6, 0.275, 8.164], [4.138, 11.02, 5.688]]}}, "structure_relaxed_by_dft": {"cubic_cell_side_angstrom": 11.095, "positions_angstrom": {"B": [[7.542, 2.525, 6.987], [10.664, 9.798, 0.995], [10.145, 10.89, 5.929], [5.259, 3.639, 9.611], [9.949, 7.006, 9.726], [10.958, 7.964, 2.926], [8.422, 10.289, 1.69], [3.582, 2.895, 10.817], [8.603, 9.982, 4.235], [7.148, 8.184, 5.02], [3.626, 6.526, 2.362], [1.35, 2.803, 10.699]], "O": [[0.289, 4.533, 2.702], [3.723, 7.41, 8.201], [7.699, 1.106, 2.54], [4.418, 3.939, 10.677], [4.995, 0.154, 0.671], [6.989, 3.276, 1.351], [5.376, 10.631, 6.704], [4.711, 10.54, 9.19], [2.636, 10.698, 10.772], [9.384, 10.59, 7.022], [6.481, 3.07, 9.845], [9.671, 10.742, 4.661], [0.308, 9.763, 10.932], [2.419, 6.85, 10.334], [1.478, 3.55, 9.494], [5.555, 6.548, 9.917], [1.966, 8.92, 8.933], [4.857, 3.901, 8.343], [5.812, 8.008, 4.768], [10.4, 2.774, 8.704], [6.059, 8.478, 8.117], [0.329, 0.261, 6.099], [9.143, 5.685, 1.886], [7.287, 3.853, 7.24], [10.21, 7.835, 4.074], [9.596, 10.645, 1.049], [8.316, 1.801, 7.807], [6.975, 6.948, 1.044], [9.538, 5.25, 4.442], [9.594, 0.425, 9.498], [2.408, 2.893, 0.437], [7.958, 5.01, 10.736], [3.704, 7.583, 3.239], [6.464, 3.008, 3.644], [10.198, 6.68, 6.53], [10.937, 9.02, 2.09], [10.43, 7.845, 8.783], [5.787, 6.041, 7.283], [1.343, 5.714, 4.72], [4.481, 6.346, 1.329], [5.158, 3.814, 5.736], [4.662, 1.29, 4.867], [9.274, 7.303, 10.884], [7.937, 7.085, 5.19], [5.191, 8.694, 0.279], [8.378, 9.709, 2.928], [7.719, 9.431, 5.13], [6.969, 1.886, 5.92], [3.9, 1.782, 10.054], [0.291, 1.987, 10.94], [2.88, 0.358, 6.616], [10.227, 5.696, 9.3], [3.826, 9.81, 4.748], [8.863, 2.535, 10.869], [7.328, 10.129, 0.877], [2.65, 5.521, 2.514], [1.472, 6.723, 7.939], [7.256, 10.66, 8.611], [5.414, 9.605, 2.719], [0.37, 4.64, 7.43], [0.728, 6.955, 2.546], [1.332, 2.365, 7.301], [8.923, 3.255, 2.92], [1.137, 0.171, 8.694]], "P": [[1.284, 5.672, 3.267], [7.545, 2.554, 2.614], [0.613, 3.397, 8.198], [2.37, 7.41, 8.986]], "Si": [[5.771, 4.444, 7.109], [10.954, 6.359, 7.925], [5.77, 9.922, 1.187], [9.524, 6.736, 5.096], [9.753, 4.668, 2.975], [5.839, 10.076, 8.143], [10.039, 1.863, 10.038], [1.425, 0.705, 7.187], [1.431, 10.136, 9.862], [4.079, 0.222, 10.444], [8.354, 6.25, 0.598], [5.297, 7.097, 8.407], [5.507, 7.112, 0.354], [5.751, 2.474, 5.022], [4.68, 8.737, 3.864], [7.58, 3.474, 10.932], [8.628, 0.258, 8.203], [4.173, 11.064, 5.716]]}}, "run_times": ["melt and quench on the learned potential PET-MAD-S 1.6 (with VASP's single points, to correct its pressure), 6 runs (96 to 99 atoms): 5,435 to 10,470 s each on 4 vCPUs (AMD EPYC, Intel Xeon).", "r²SCAN+rVV10 relaxation in VASP, 6 runs (96 to 99 atoms): 317 to 633 s each on 16 vCPUs (AMD EPYC, Intel Xeon).", "r²SCAN response to a field in VASP, 4 runs (96 to 99 atoms): 724 to 1,707 s each on 16 vCPUs (AMD EPYC, Intel Xeon).", "r²SCAN response to a field in VASP (again, by damped steps, as the Born charges had missed their sum rule), 3 runs (96 to 99 atoms): 1,009 to 2,431 s each on 16 vCPUs (AMD EPYC, Intel Xeon).", "r²SCAN+rVV10 force constants in VASP, 4 runs (96 to 99 atoms): 358 to 1,059 s each on 16 vCPUs (AMD EPYC, Intel Xeon).", "r²SCAN+rVV10 elastic constants in VASP, 6 runs (96 to 99 atoms): 577 to 1,020 s each on 16 vCPUs (AMD EPYC, Intel Xeon).", "HSE06 levels in VASP, 4 runs (96 to 99 atoms): 152 to 296 s each on 16 vCPUs (AMD EPYC).", "r²SCAN optical spectrum in VASP, 4 runs (96 to 99 atoms): 327 to 551 s each on 16 vCPUs (AMD EPYC, Intel Xeon)."]}